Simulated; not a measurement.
{"formula": "Cu3Ag", "space_group": "C2/m", "property": "optical response and colour of a metal", "method": {"name": "r²SCAN", "program": "dft", "known_error": "In our tests on 21 metals, its reflectance near 633 nm missed the measured one by 4 percentage points in the median, but by 19 to 28 in copper, TiN and AuAl₂, and in an earlier test by 38 in VN."}, "notes": ["The spectrum is that of independent particles, without local fields or spin–orbit coupling. The free electrons' damping isn't calculated, but taken as 0.1 eV. The transitions between bands are smeared by 0.1 eV, and their lifetimes, which would smooth peaks and dips, are left out.", "A reflectance is a flat surface's at normal incidence, and the colour is that of its mirror reflection in daylight. They and ε are means over polarisations. The film is free-standing and has that mean ε, and the sunlight is AM1.5G. The sphere is far smaller than the wavelength, and a value for a range is a mean over photon energy.", "r²SCAN puts the filled d bands of Cu and Ag too high, so any transitions from them begin too low, in a true metal by some tenths of an eV.", "The lowest plasmon is taken as the first energy at which ε₁ rises through zero with an ε₂ under 2, or under 5 if that zero is sharp."], "caution": "The crystal's structure or ground state is in some doubt; see the notes after the results.", "values": {"unscreened_plasma_energy_of_free_electrons_eV": 8.25, "least_unscreened_plasma_energy_over_polarisations_eV": 7.96, "polarisation_of_plasmon_and_onset": "none, as they are those of the mean ε", "lowest_plasmon_eV": null, "interband_onset_eV": null, "reflectance_percent": {"450 nm": 58, "550 nm": 67, "633 nm": 76, "650 nm": 79}, "permittivity_at_633_nm": {"ε1": -11, "ε2": 6.6}, "interband_ε2": {"0.5 eV": 34, "0.75 eV": 16, "1 eV": 5.8, "1.25 eV": 2.8, "1.5 eV": 1.6, "2 eV": 6.0, "3 eV": 6.1, "5 eV": 5.4}, "plasmonic_quality_−ε1/ε2_at_633_nm": 1.7, "colour_CIELAB": {"L*": 86, "a*": 3, "b*": 8, "C*": 9}, "sunlight_absorbed_by_an_opaque_piece_percent": 19, "daylight_through_a_10_nm_film_percent": 43, "width_of_hyperbolic_range_eV": 0.0, "absorption_of_a_small_sphere_in_water_um2_per_um3": {"400 to 700 nm": 30, "700 to 1350 nm": 1.0}, "mean_interband_ε2_from_800_to_2500_nm": 9.8}, "structure": {"cell": {"a": 10.681, "b": 2.698, "c": 8.843, "beta": 125.48}, "sites": [["Cu", "4i", 0.1117, 0, 0.1713], ["Cu", "4i", 0.1553, 0, 0.7248], ["Cu", "4i", 0.3729, 0, 0.0591], ["Ag", "4i", 0.3908, 0, 0.5642]], "relaxed_in": "r²SCAN", "starting_structure": "a calculated one from the Open Quantum Materials Database"}, "ground_state": {"method": "r²SCAN", "program": "dft", "energy_above_hull_meV_per_atom": 77, "magnetic_order": "none"}, "notes_on_the_results": {"notes": ["The free electrons' plasma energy is 8.25 eV (8.5 along b, 8.3 along a and 8.0 perpendicular to the ab plane). The mean ε₁ first rises through zero at 8.47 eV, but with an ε₂ of 2.3 that is too damped to count as a plasmon. With such a loss a zero counts only if its width is under a fifth of its energy, and this one's width is more than that energy. The mean ε has no plasmon up to 18 eV.", "Up to 8 eV, the mean ε₂ of the transitions between bands has local peaks of 6.9 at 2.4 eV and 6.1 at 4.5 eV. It is already over 1 at 0.3 eV, the lowest energy that is looked at, so no onset is given.", "At 633 nm, depending on the polarisation, the reflectance runs from 75 to 78%, a contrast of 3 points.", "The absorption of a small sphere of it in water has no strong, clear peak between 0.5 and 5 eV, but rises to 90 μm² per μm³ by 5 eV. The sphere's plasmon needs ε₁ near −3.5 and a small ε₂.", "From 7.82 eV to 8 eV, the highest that is looked at, ε₁ is negative for one polarisation and positive for another. But to count as hyperbolic it has to be larger in size than ε₂ in both, and no such range is 0.05 eV wide. Within that stretch it comes nearest at 7.99 eV, where ε is −0.27 + 2.5i at 25° from a and 0.10 + 2.5i along b.", "The remaining notes are on the crystal's structure and ground state.", "Another structure of this formula, one from OQMD in space group P4/nmm, lies 19 meV per atom below the crystal."]}, "run_times": {"this_property": ["r²SCAN single point with independent-particle optics (8 atoms, 576 k-points, 34 empty bands): 40 min on 16 vCPUs (AMD EPYC)."]}}